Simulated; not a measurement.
{"formula": "Tl2Te2O5", "space_group": "P2_1/c", "property": "vacancy", "of": {"defect": "O vacancy", "site": ["O", "4e", 0.2272, 0.1274, 0.7376], "charge": 0}, "method": {"name": "r²SCAN+rVV10 supercell, relaxed in a fixed cell", "program": "dft", "known_error": "In 25 pure metals the vacancy's energy was 0.3 eV from the measured one on average and up to 1.1 eV off, and O's in twelve oxides 0.8 eV and up to 1.9; no alloy or metallic compound was checked, and of magnetic compounds only two oxides, whose O vacancies were 0.3 and 0.9 eV too high."}, "notes": ["It is in a supercell of 108 atoms that repeats every 12.0 Å.", "In the compound the chemical potential of O is at most its element's, and wherever it is lower, the vacancy costs less by as much.", "Only the neutral defect was calculated, though in a crystal with a gap a charged one may cost less.", "An element's sites are numbered in the order in which the structure lists them.", "The values leave out spin–orbit coupling.", "The remaining notes are on the crystal's structure and ground state.", "The gap in r²SCAN+rVV10 is typically 20 to 30% too narrow, by our tests.", "With spin–orbit coupling a gap in r²SCAN+rVV10 is usually too narrow, so it needn't be nearer the real one than the gap without."], "caution": "The crystal's structure or ground state is in some doubt; see the notes after the results.", "values": {"formation_energy_with_its_atom_put_in_its_element_eV": 2.75, "the_same_with_no_atom_moved_eV": 3.06, "element_as": "O₂ molecules", "change_of_net_moment_muB": 0.0}, "structure": {"cell": {"a": 7.089, "b": 12.042, "c": 8.392, "beta": 115.87}, "sites": [["Tl", "4e", 0.009, 0.2125, 0.2773], ["Tl", "4e", 0.273, 0.5544, 0.0121], ["Te", "4e", 0.2823, 0.0297, 0.0036], ["Te", "4e", 0.4443, 0.2044, 0.7111], ["O", "4e", 0.2197, 0.173, 0.0956], ["O", "4e", 0.2272, 0.1274, 0.7376], ["O", "4e", 0.3814, 0.1548, 0.4811], ["O", "4e", 0.3764, 0.5462, 0.729], ["O", "4e", 0.4445, 0.5937, 0.4263]], "relaxed_in": "r²SCAN+rVV10", "starting_structure": "a calculated one from the Materials Project"}, "ground_state": {"method": "r²SCAN+rVV10", "program": "dft", "energy_above_hull_meV_per_atom": 0, "magnetic_order": "none"}, "notes_on_the_results": {"notes": ["Of the sites that DFT relaxed, the cheapest is O2.", "Relaxing moves the nearest atom, Te, by 0.15 Å inwards.", "The crystal's gap in r²SCAN+rVV10 is 2.81 eV, and the vacancy leaves 2.0 electrons in it, about 0.8 eV above the valence band.", "A learned potential (PET-OMat) gave DFT its first guesses, and found no other low minimum by pushing the atoms around this vacancy. Also relaxed: O3, 0.01 eV higher (its largest move is Te's 0.23 Å and its highest filled level lies about 0.7 eV above the valence band); O5, 0.12 eV higher (its largest move is O's 0.26 Å and its highest filled level lies about 0.4 eV above the valence band); O4, 0.28 eV higher (its largest move is Te's 0.39 Å and its highest filled level lies about 0.8 eV above the valence band); O1 from its first guess, 0.47 eV higher; O1 from a pushed guess, 0.57 eV higher.", "The remaining notes are on the crystal's structure and ground state.", "The ground state's band edges weren't searched for again with spin–orbit coupling, so its gap with that may be too wide."]}, "run_times": {"this_property": ["The learned potential PET-OMat, relaxations of a supercell with a vacancy (107 atoms, 5 defect positions): 3.1 min on 16 vCPUs (AMD EPYC).", "r²SCAN+rVV10 relaxation in a fixed cell, 11 runs (4 k-points): from 58 s (107 atoms, 9 steps) to 3.4 min (107 atoms, 11 steps) on 16 vCPUs, summing to 22 min.", "r²SCAN+rVV10 single point, 29 runs: from 20 s (36 atoms, 36 k-points) to 2.8 min (107 atoms, 4 k-points, spin-polarised) on 16 vCPUs, summing to 42 min.", "r²SCAN+rVV10 single point (36 atoms, 12 k-points): 39 s on 4 vCPUs (Intel Xeon).", "Together these used 18 vCPU-hours.", "Its runs, timed or not, include those on the perfect crystal, but not any shared ones behind its element's energy."]}}